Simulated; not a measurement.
{"formula": "Nb6MnGa2", "space_group": "P-62m", "property": "orbital make-up of the electronic states", "method": {"name": "r²SCAN, with Löwdin's projections of the states", "program": "our DFT code", "known_error": "In our tests on 61 crystals, our DFT code and VASP agreed within 0.05 eV on a centre and 1 point on a share nine times in ten, but another choice of orbitals often changes a share by 10 to 60% of itself, and typically moves a centre by 0.1 eV, or by 0.3 for an early metal's d and 0.7 for a metal's p."}, "notes": ["Our DFT code projects the states on free atoms' orbitals, made orthogonal by Löwdin's method, and our own script averages over energy, so counts and shares are approximate.", "A shell's centre is the mean energy of the middle 80% of its filled states, over all its element's atoms, and its marks are the means around their 10% and 90% points. Its count includes its share of the bonds, so a formally empty shell has one too.", "Energies are from the Fermi level, and states are counted down to −12 eV, or −17 for Nb 4d, Ga 4s and Ga 4p. A shell may have gaps between its marks, so its centre is a mean and needn't be a level. Weight in a distant band can pull a mark far out, and the centre too.", "Densities of states are of both spins, and are converged to about 5%, except beside narrow peaks and in dips. Those at the Fermi level are averaged over about 0.1 eV, so beside a steep edge they take in its tail.", "The rest of the states lies in shells that aren't named, such as most elements' outer s, or in no orbital, as between the atoms. Most metals' empty p shells aren't projected on, so their neighbours' counts and shares take in part of that weight.", "The remaining notes are on the crystal's structure and ground state.", "r²SCAN can give a metal moments that are too large, or that the real one lacks, and can choose the wrong order."], "structure": {"cell": {"a": 7.235, "c": 3.327}, "sites": [["Nb", "3f", 0.4134, 0, 0], ["Nb", "3g", 0.7444, 0, 0.5], ["Mn", "1a", 0, 0, 0], ["Ga", "2d", "1/3", "2/3", 0.5]], "relaxed_in": "r²SCAN", "starting_structure": "a calculated one from the Alexandria database"}, "values": {"filled_shells": {"Nb 4d": {"electrons_per_atom": 4.2, "centre_eV": -1.89, "lower_mark_eV": -4.1, "upper_mark_eV": -0.4}, "Mn 3d": {"electrons_per_atom": 5.8, "centre_eV": -2.04, "lower_mark_eV": -3.3, "upper_mark_eV": -0.6}, "Ga 4s": {"electrons_per_atom": 1.0, "centre_eV": -6.88, "lower_mark_eV": -8.1, "upper_mark_eV": -3.4}, "Ga 4p": {"electrons_per_atom": 2.3, "centre_eV": -2.5, "lower_mark_eV": -4.8, "upper_mark_eV": -0.7}}, "states_at_the_fermi_level_per_eV_per_atom": 0.73, "mean_states_per_eV_per_atom_in_ranges_from_the_fermi_level": {"−1.5 to 0 eV": 1.1, "−0.3 to 0 eV": 0.83, "0 to 0.3 eV": 0.61, "0 to 1.5 eV": 0.63}, "shares_at_the_fermi_level_percent": {"Nb 4d": 69, "Mn 3d": 14, "Ga 4p": 6, "the rest": 11}, "states_at_the_fermi_level_per_eV_per_atom_of_its_element": {"Nb 4d": 0.75, "Mn 3d": 0.95, "Ga 4s": 0.014, "Ga 4p": 0.19}}, "ground_state": {"method": "r²SCAN", "program": "our DFT code", "energy_above_hull_meV_per_atom": 68, "magnetic_order": "ferromagnetic"}, "notes_on_the_results": {"notes": ["Within 1.5 eV of the Fermi level the density of states, per eV and atom and averaged over about 0.1 eV, is highest (1.34) at the lower end of that range. Within 1.5 eV of the Fermi level it is lowest (0.45) at +0.65 eV."]}, "run_times": {"this_property": ["Our DFT code, r²SCAN single point with density of states (9 atoms, 396 k-points, 2,420-point k-mesh for the density of states, spin-polarised): 62 s on 16 vCPUs (AMD EPYC)."]}}